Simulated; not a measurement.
{"formula": "Ba3Cr2WO9", "space_group": "P6_3/mmc", "property": "surface energy and band edges", "of": {"face": "(1 0 -1 2)", "termination": "half a plane of Ba, with BaO2 at 0.12 Å beneath it as cut"}, "method": {"name": "r²SCAN+U (U = 1 eV on Cr and 3 eV on W) on a slab, with HSE06 for the band edges that are marked so", "program": "dft", "known_error": "Magnets with a gap are untested, and on ten faces of other crystals ionisation energies were on average 0.8 eV too low in r²SCAN and 0.4 eV off in HSE06, and up to 1.7 and 1.1 too low. No slab in those tests had a U."}, "notes": ["The slab was started in the crystal's magnetic order, and no other was tried at the face.", "The band edges are the crystal's own, and leave out the face's states in the gap.", "The moments are sizes, for each element's outermost atoms, however deep those lie. Each is within a sphere whose radius is about 0.4 of its atom's shortest bond, so a change in that bond at the face changes the value by that alone.", "The cut leaves half of one plane on each side, and a face that ends in a whole plane can have very different values.", "The cut breaks 32.6 Ba–O (2.76 to 3.05 Å) and 6.1 Cr–O (2.06 Å) bonds per nm², for the two new faces together.", "With a U, the d or f electrons at a face may have several states, and no other was sought.", "The slab is bare and stoichiometric. A learned potential (PET-OMat) chose its cut and starting positions, from which r²SCAN+U relaxed it, with its middle held. A reconstruction may have been missed.", "The values leave out spin–orbit coupling.", "The remaining notes are on the crystal's structure and ground state.", "In our tests on oxides, the gap in r²SCAN with a U missed measured ones by 0.5 eV on average, and was about as often too wide as too narrow.", "r²SCAN+U can choose the wrong magnetic order, or give one to a crystal that really has none."], "values": {"surface_energy_J_per_m2": 1.3, "ionisation_energy_eV": 3.41, "electron_affinity_eV": 1.14, "ionisation_energy_hse06_eV": 4.21, "electron_affinity_hse06_eV": 0.94, "gap_at_face_eV": 1.46, "filled_surface_states_above_valence_top_eV": 0.24, "empty_surface_states_below_conduction_bottom_eV": 0.57, "tensile_surface_stress_averaged_over_directions_N_per_m": 0.4, "outer_atoms_move_out_from_slab_middle_A": {"Ba": -0.06}, "moment_within_spheres_of_topmost_atoms_μB": {"Cr": 2.18}, "their_moment_within_spheres_in_the_crystal_μB": {"Cr": 2.33}}, "structure": {"cell": {"a": 5.711, "c": 14.037}, "sites": [["Ba", "2b", 0, 0, 0.25], ["Ba", "4f", "1/3", "2/3", 0.1019], ["Cr", "4f", "1/3", "2/3", 0.66], ["W", "2a", 0, 0, 0], ["O", "6h", 0.5162, 0.0324, 0.25], ["O", "12k", 0.1603, 0.3206, 0.5782]], "relaxed_in": "r²SCAN+U (U = 1 eV on Cr and 3 eV on W)", "starting_structure": "a calculated one from the Materials Project", "slab": {"atoms": 180, "thickness_A": 24.3, "surface_cell": {"a": 5.71, "b": 17.17, "gamma": 90.0}}}, "ground_state": {"method": "r²SCAN+U", "program": "dft", "energy_above_hull_meV_per_atom": 0, "magnetic_order": "antiferromagnetic"}, "notes_on_the_results": {"notes": ["Another cut of this face gives 1.27 J/m²."]}, "run_times": {"this_property": ["The learned potential PET-OMat, first guess at the structure, which DFT may not use (60 atoms): 11 s on 4 vCPUs (Intel Xeon).", "The learned potential PET-OMat, screening and relaxations of candidate slabs, 6 runs: from 10 s (at most 96 atoms) to 11 min (at most 200 atoms, 8 faces) on 16 vCPUs, summing to 19 min.", "r²SCAN+U relaxation in a fixed cell, 8 runs (spin-polarised, cell with vacuum): from 2.7 min (120 atoms, 4 k-points, 8 steps) to 6.5 min (180 atoms, 4 k-points, 7 steps) on 16 vCPUs (AMD EPYC), summing to 35 min.", "r²SCAN+U single point, 15 runs (spin-polarised): from 25 s (60 atoms, 24 k-points) to 10 min (180 atoms, 8 k-points, cell with vacuum) on 16 vCPUs, summing to 45 min.", "r²SCAN+U single point with band energies, 5 runs (spin-polarised): from 13 s (60 atoms, 18 k-points, bands at 1 k-point) to 37 min (180 atoms, 8 k-points, bands at 18 k-points, cell with vacuum) on 16 vCPUs, summing to 78 min.", "HSE06 single point with band energies (60 atoms, 8 k-points, bands at 4 k-points, spin-polarised): 4.5 min on 32 vCPUs (Intel Xeon).", "HSE06 single point, 4 runs (120 atoms, spin-polarised, cell with vacuum): from 7.9 min (2 k-points) to 24 min (3 k-points) on 16 vCPUs, summing to 59 min.", "Together these used 65 vCPU-hours.", "These runs were for 4 cuts of its faces together."]}}